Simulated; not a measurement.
{"property": "XPS core-level shifts at a defect", "host": "zinc-blende InP", "formula": "InP", "space_group": "F-43m", "defect": "Au on a site of In", "symbol": "Au_In(-2)", "charge": -2, "series": ["Core-level shifts of the host's atoms around a guest on a site of In in zinc-blende InP"], "method": "Every value is calculated by DFT, and not measured, in the plane-wave PAW program VASP 6.6.1. The cell has 216 sites, on a lattice from r²SCAN in our DFT code, with one mean-value k-point, a cutoff of 320 eV and the PAW files Au, In and P_GW. The In that gets a hole has In_d instead, whose d shell is in the valence, both with the hole and without, but not in the relaxation or the table of atoms. The start is the lowest state of this charge in an earlier search of many sites, shapes and spins, in r²SCAN and HSE06. Its relaxation is in the meta-GGA r²SCAN, as a closed shell. That state's bonds, charges and core levels are used to choose at most three atoms, within 5.5 Å of the defect. On that structure, r²SCAN, the screened hybrid HSE06 and the GGA PBEsol give each one's binding energy as the difference of two total energies (ΔSCF), without and with a whole core hole. Its electron leaves the cell, the valence electrons relax, and the atoms and the other core electrons are held. The hole has no spin, and there is no spin–orbit coupling. Such an energy holds a constant of the PAW file, so only its shift is given, from a reference in the same supercell. Our own code aligns each cell with the perfect one by its far atoms' core levels, and takes out the potential of a charged defect's images, as Kumagai and Oba's point charges (Phys. Rev. B 89, 195205) in the crystal's calculated static permittivity. Bader charges are from critic2, with the smooth valence density summed in the whole density's basins, so they can differ from all-electron ones. The warm-ups start from neutral atoms' density, which in a charged cell draws a harmless warning from VASP's mixer (BRMIX).", "definitions": "A positive shift is to a higher binding energy. It's that between two peaks of one sample, with one Fermi level, in the limit of few defects. A defect that moves the Fermi level also moves all the peaks together, which isn't counted. A charged defect's own potential is counted, with no screening by free carriers or by a nearby defect of the other sign. The initial-state part is from the Kohn–Sham core level in the ground state, and the screening part is the rest, which is negative where the electrons screen the hole better than at the reference. The final state is the one that an SCF with a closed shell reached, and there are no satellites, widths or intensities. Few atoms lie beside a dilute defect, so a shift doesn't show that its peak could be seen. A small v is a vacancy.", "lab_check": "This method missed its lab check, whose mark was a mean miss of 25%. On 36 shifts of a host's atom with one or two known bonds changed, r²SCAN's mean miss was 0.63 eV, or 56% of the measured shifts' mean size (59% in HSE06 and 52% in PBEsol). Of the 34 that were measured at 0.3 eV or more, it gave 33 the right sign and 1 almost no shift, but it gave the smaller shift of Si–H in silicon the wrong sign. All are lines of O, C, Si, Ge or As, so no metal's line was checked, and none was measured at a lone defect in a bulk crystal. They are of the same bond at a surface, at an interface or in a film, where its strain, screening and charge differ. Our shift was too large in 13 of the 14 where our defect was charged (mostly O–H), and too small in 15 of the 22 where it was neutral. On 6 shifts between two forms of a guest, mostly in heavily doped or implanted samples, r²SCAN's mean miss was 2.55 eV (89%), with every sign right. Most of that miss is from two shifts in SiO₂ between forms of opposite charge, which it made about 2.5 times too large.", "known_error": "In our tests in r²SCAN, a cell about twice as large moved 35 shifts at 16 charged defects by a mean 0.02 eV (1.5% of their mean size) and at most 0.08, and 12 shifts at 6 neutral ones by a mean 0.04 eV (6%) and at most 0.15, at a deep defect in silicon. A cutoff of 600 eV with harder PAW files for the light elements moved 20 shifts by a mean 0.01 eV (0.7%). Like atoms' core levels in the perfect cells differ by up to 0.04 eV, and mostly by under 0.01, so a shift of under 0.1 eV means little. Searching 47 defects again, with three times the random moves, found a state that was over 0.1 eV lower at 5 of their 154 stable charges (3%), all in oxides.", "notes": ["Au's own line isn't given, as this defect is the reference for Au's other forms in this crystal.", "With one k-point, atoms that should be alike beside a deep defect in silicon can differ in their places and shifts, and the most shifted of them is the one given. This host's narrow gap probably gives it the same error.", "In our tests on a few gas molecules, the frozen core of this PAW file for P made P 2p shifts about 8% larger than all-electron ΔSCF's in PySCF."], "lines": [{"line": "P 2p", "atom": "P2", "which": "the P whose bonds the defect changes most, or one of several such, which is on or near a site of its own, 2.4 Å from the nearest part of the defect", "neighbours_in_r²SCAN": "1 Au at 2.42 Å and 3 In at 2.52 Å", "Bader_charge_in_r²SCAN_e": -0.61, "against": "the line of P in the perfect crystal", "shift_eV": {"r²SCAN": -0.65, "HSE06": -0.71, "PBEsol": -0.59}, "agreement_between_methods": "The three methods agree on the sign. They span 0.12 eV, or 18% of their mean size.", "parts_in_r²SCAN_eV": {"initial_state": -0.62, "screening": -0.03}, "alignment_and_images_included_in_r²SCAN_eV": -0.34, "reference_sites_in_r²SCAN": [{"neighbours": "4 In at 2.56 Å", "Bader_charge_e": -0.82}]}, {"line": "In 3d", "atom": "In14", "which": "of the In at and around the defect, the one with the largest initial-state shift, which is on or near a site of its own, 4.1 Å from the nearest part of the defect", "neighbours_in_r²SCAN": "4 P at 2.52 to 2.58 Å", "Bader_charge_in_r²SCAN_e": 0.81, "against": "the line of In in the perfect crystal", "shift_eV": {"r²SCAN": -0.61, "HSE06": -0.62, "PBEsol": -0.57}, "agreement_between_methods": "The three methods agree on the sign. They span 0.05 eV, or 8% of their mean size.", "parts_in_r²SCAN_eV": {"initial_state": -0.58, "screening": -0.03}, "alignment_and_images_included_in_r²SCAN_eV": -0.33, "reference_sites_in_r²SCAN": [{"neighbours": "4 P at 2.56 Å", "Bader_charge_e": 0.82}]}], "structure_in_r²SCAN": {"shape": "One Au lies on a 4-fold site of In, with 4 P at 2.42 to 2.43 Å.", "largest_force_eV_per_Å": 0.02, "triplet_above_the_closed_shell_at_this_structure_and_k_point_eV": 1.27, "nearest_and_most_shifted_atoms": {"columns": "atom, x, y and z (Å from the defect's middle), Bader charge (e), and initial-state shift (eV; In 3d and P 2p) from its own site in the perfect crystal, or for one of the defect's own atoms from its reference. The initial-state shifts of In are rough here, with the d shell frozen, which has moved them by up to 0.6 eV, or more than their size", "rows": ["Au1 0.000 0.000 0.000 -0.24 –", "P2 -1.399 1.398 -1.401 -0.61 -0.62", "P3 1.405 1.403 1.403 -0.62 -0.64", "P4 -1.403 -1.405 1.404 -0.62 -0.64", "P5 1.404 -1.404 -1.404 -0.62 -0.64", "In6 -2.906 2.904 -0.051 +0.81 -0.58", "In7 -0.050 2.904 -2.907 +0.81 -0.58", "In8 -2.906 0.047 -2.907 +0.81 -0.58", "In9 -2.905 -0.056 2.913 +0.81 -0.58", "In10 0.055 2.909 2.909 +0.81 -0.58", "In11 2.910 2.909 0.053 +0.81 -0.58", "In12 2.910 -2.909 -0.052 +0.81 -0.58", "In13 -0.051 -2.910 2.909 +0.81 -0.58", "In14 2.911 0.052 2.909 +0.81 -0.58", "In15 2.914 -0.056 -2.906 +0.81 -0.58", "In16 -2.907 -2.913 0.054 +0.81 -0.58"]}, "primitive_cell_Å": ["2.9534 -2.9534 0.0000", "-2.9534 0.0000 -2.9533", "2.9534 2.9534 0.0000"], "supercell_matrix": [[-3, -6, -3], [-3, 0, 3], [-3, 0, -3]], "nearest_image_Å": 17.7}, "run_times": ["r²SCAN relaxation in VASP, with core levels and a triplet's single point (216 atoms): 782 s on 16 vCPUs (AMD EPYC).", "r²SCAN relaxation of the perfect cell in VASP, with core levels (216 atoms): 286 s on 16 vCPUs (Intel Xeon).", "r²SCAN single point in VASP, and its Bader charges in critic2, 2 runs (216 atoms): 288 to 446 s each on 16 vCPUs (AMD EPYC).", "r²SCAN single points without a core hole and with each, in VASP, from a semilocal warm-up, 4 runs (216 atoms): 668 to 2,112 s each on 16 vCPUs (AMD EPYC).", "HSE06 single point without a core hole, in VASP, from a semilocal warm-up, 4 runs (216 atoms): 1,568 to 2,700 s each on 16 vCPUs (AMD EPYC).", "HSE06 single point with a core hole, in VASP, from a semilocal warm-up, 4 runs (216 atoms): 2,043 to 2,978 s each on 16 vCPUs (AMD EPYC).", "PBEsol single points without a core hole and with each, in VASP, from a semilocal warm-up, 4 runs (216 atoms): 291 to 674 s each on 16 vCPUs (AMD EPYC).", "PBEsol single point without a core hole, in VASP, from a semilocal warm-up (216 atoms): 126 s on 16 vCPUs (Intel Xeon)."]}